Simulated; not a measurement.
{"material": "amorphous Ho₀.₆Ta₀.₄O₁.₉ on GaN", "family": "amorphous insulators on GaN and silicon carbide", "design": {"channel": "GaN", "host": "Ho", "guest": "Ta", "share": 0.4, "nitrogen": 0}, "what": "one periodic stack of amorphous Ho₀.₆Ta₀.₄O₁.₉ and GaN(0001), with two interfaces", "formula": "Ga120Ho22Ta14H18N120O77", "method": "Quenched from the melt with the learned potential PET-MAD, and partly relaxed in r²SCAN (our DFT code) with the channel's inner planes held. The barriers use this stack's line-up, HSE06 edges for the channel, and dielectric-dependent PBE0 edges for the vibrating glass. The channel is two mirrored halves, whose backs are capped with hydrogen and face each other across a gap.", "check_against_measurements": {"summary": "Barriers for holes were compared with 18 photoemission values from three groups, mostly of simple oxides on GaN. A change of insulator within one group's values was 0.63 eV off, against 1.03 eV for predicting no change, but among the metal oxides alone it was hardly better than predicting no change. Barriers for electrons failed the same check (1.6 eV off, no better than no change), and oxynitrides, the interface's own dipole and the other properties are unchecked.", "properties": {"barrier for holes": {"bar": "missed, with an error in a change of 0.63 eV, where 0.5 was allowed and predicting no change gives 1.03", "least_change_taken_as_resolved": "0.65 eV"}}, "failed": {"barrier for electrons": "an error in a change of 1.63 eV, against a bar of 0.50 and 1.60 for predicting no change"}}, "known_limit": "Against 12 measured cases on GaN and SiC, ten of this method's conduction edges were within about 0.8 eV, as often high as low. MgO's was about 3 eV too low, and that of an oxide of Al and Ti 1.5 eV too high. So a change in the barrier for electrons between insulators was no better than predicting none. Where our DFT code holds a lanthanide's 4f shell in the core, it uses pslibrary's PAW files with an added f projector. That projector was set by agreement with VASP, so a repeat in VASP isn't wholly independent.", "caveats": ["The learned potential treated Ho as Y. DFT has Ho with its 4f shell in the core, so the edges leave out any 4f levels.", "By our own rule, a cell is partly crystallised if its cations' strongest Bragg peak is over half a perfect crystal's. Glassy ones have 0.15 to 0.4 of it, and some lie between.", "The hybrid's gaps of these glasses can miss those of real films by about 2 eV either way. Silica's is 9.9 eV against a measured 8.9 (Afanas'ev and Stesmans, 2000), and MgO's barriers on GaN are 2.3 eV for holes and 0.1 for electrons, against a measured 1.2 and 2.8 (Supardan and colleagues, 2019)."], "quench_ps": 13.8, "partly_crystallised": false, "strongest_bragg_peak_of_the_cations": 0.338, "barriers_ev": {"electrons": 1.298, "holes": 1.509}, "r2scan_gap_at_one_k_point_ev": 2.428, "largest_force_left_ev_angstrom": 0.191, "structure_from_learned_potential": {"lattice_angstrom": [[9.567, 5.524, 0.0], [-9.567, 5.524, 0.0], [0.0, 0.0, 45.936]], "sites_fractional": [["Ga", 0.9932, 0.4955, 0.6128], ["Ga", 0.1658, 0.833, 0.6105], ["Ga", 0.0036, 0.0068, 0.6116], ["Ga", 0.1595, 0.3328, 0.6132], ["Ga", 0.3337, 0.6633, 0.6114], ["Ga", 0.3335, 0.1669, 0.6088], ["Ga", 0.5012, 0.4985, 0.6071], ["Ga", 0.6644, 0.8282, 0.6109], ["Ga", 0.5005, 0.9967, 0.6089], ["Ga", 0.6664, 0.3334, 0.6093], ["Ga", 0.8329, 0.667, 0.6089], ["Ga", 0.8281, 0.1605, 0.6153], ["N", 0.1645, 0.6627, 0.5988], ["N", 0.3329, 0.998, 0.5963], ["N", 0.1688, 0.1723, 0.5968], ["N", 0.3286, 0.4962, 0.5971], ["N", 0.4971, 0.8285, 0.5964], ["N", 0.4999, 0.3308, 0.5955], ["N", 0.6682, 0.6672, 0.5952], ["N", 0.8316, 0.9987, 0.5982], ["N", 0.6671, 0.165, 0.5975], ["N", 0.8344, 0.5007, 0.5959], ["N", 0.0016, 0.8369, 0.597], ["N", 0.9919, 0.3289, 0.5986], ["Ga", 0.1661, 0.6656, 0.5551], ["Ga", 0.3332, 0.9995, 0.5539], ["Ga", 0.1667, 0.168, 0.5544], ["Ga", 0.3313, 0.4989, 0.5544], ["Ga", 0.4995, 0.8321, 0.5541], ["Ga", 0.5002, 0.3327, 0.5534], ["Ga", 0.6675, 0.6676, 0.5534], ["Ga", 0.8332, 0.0005, 0.5553], ["Ga", 0.668, 0.1667, 0.5547], ["Ga", 0.8342, 0.5003, 0.554], ["Ga", 0.0005, 0.8345, 0.5544], ["Ga", 0.9984, 0.3323, 0.5555], ["N", 0.0, 0.5, 0.5403], ["N", 0.1667, 0.8333, 0.5403], ["N", 0.0, 0.0, 0.5403], ["N", 0.1667, 0.3333, 0.5403], ["N", 0.3333, 0.6667, 0.5403], ["N", 0.3333, 0.1667, 0.5403], ["N", 0.5, 0.5, 0.5403], ["N", 0.6667, 0.8333, 0.5403], ["N", 0.5, 0.0, 0.5403], ["N", 0.6667, 0.3333, 0.5403], ["N", 0.8333, 0.6667, 0.5403], ["N", 0.8333, 0.1667, 0.5403], ["Ga", 0.0, 0.5, 0.4977], ["Ga", 0.1667, 0.8333, 0.4977], ["Ga", 0.0, 0.0, 0.4977], ["Ga", 0.1667, 0.3333, 0.4977], ["Ga", 0.3333, 0.6667, 0.4977], ["Ga", 0.3333, 0.1667, 0.4977], ["Ga", 0.5, 0.5, 0.4977], ["Ga", 0.6667, 0.8333, 0.4977], ["Ga", 0.5, 0.0, 0.4977], ["Ga", 0.6667, 0.3333, 0.4977], ["Ga", 0.8333, 0.6667, 0.4977], ["Ga", 0.8333, 0.1667, 0.4977], ["N", 0.1667, 0.6667, 0.4838], ["N", 0.3333, 1.0, 0.4838], ["N", 0.1667, 0.1667, 0.4838], ["N", 0.3333, 0.5, 0.4838], ["N", 0.5, 0.8333, 0.4838], ["N", 0.5, 0.3333, 0.4838], ["N", 0.6667, 0.6667, 0.4838], ["N", 0.8333, 1.0, 0.4838], ["N", 0.6667, 0.1667, 0.4838], ["N", 0.8333, 0.5, 0.4838], ["N", 0.0, 0.8333, 0.4838], ["N", 1.0, 0.3333, 0.4838], ["Ga", 0.1667, 0.6667, 0.4412], ["Ga", 0.3333, 1.0, 0.4412], ["Ga", 0.1667, 0.1667, 0.4412], ["Ga", 0.3333, 0.5, 0.4412], ["Ga", 0.5, 0.8333, 0.4412], ["Ga", 0.5, 0.3333, 0.4412], ["Ga", 0.6667, 0.6667, 0.4412], ["Ga", 0.8333, 1.0, 0.4412], ["Ga", 0.6667, 0.1667, 0.4412], ["Ga", 0.8333, 0.5, 0.4412], ["Ga", 0.0, 0.8333, 0.4412], ["Ga", 1.0, 0.3333, 0.4412], ["N", 0.0, 0.5, 0.4272], ["N", 0.1667, 0.8333, 0.4272], ["N", 0.0, 0.0, 0.4272], ["N", 0.1667, 0.3333, 0.4272], ["N", 0.3333, 0.6667, 0.4272], ["N", 0.3333, 0.1667, 0.4272], ["N", 0.5, 0.5, 0.4272], ["N", 0.6667, 0.8333, 0.4272], ["N", 0.5, 0.0, 0.4272], ["N", 0.6667, 0.3333, 0.4272], ["N", 0.8333, 0.6667, 0.4272], ["N", 0.8333, 0.1667, 0.4272], ["Ga", 0.0, 0.5, 0.3846], ["Ga", 0.1667, 0.8333, 0.3846], ["Ga", 0.0, 0.0, 0.3846], ["Ga", 0.1667, 0.3333, 0.3846], ["Ga", 0.3333, 0.6667, 0.3846], ["Ga", 0.3333, 0.1667, 0.3846], ["Ga", 0.5, 0.5, 0.3846], ["Ga", 0.6667, 0.8333, 0.3846], ["Ga", 0.5, 0.0, 0.3846], ["Ga", 0.6667, 0.3333, 0.3846], ["Ga", 0.8333, 0.6667, 0.3846], ["Ga", 0.8333, 0.1667, 0.3846], ["N", 0.1667, 0.6667, 0.3707], ["N", 0.3333, 1.0, 0.3707], ["N", 0.1667, 0.1667, 0.3707], ["N", 0.3333, 0.5, 0.3707], ["N", 0.5, 0.8333, 0.3707], ["N", 0.5, 0.3333, 0.3707], ["N", 0.6667, 0.6667, 0.3707], ["N", 0.8333, 1.0, 0.3707], ["N", 0.6667, 0.1667, 0.3707], ["N", 0.8333, 0.5, 0.3707], ["N", 0.0, 0.8333, 0.3707], ["N", 1.0, 0.3333, 0.3707], ["H", 0.3333, 1.0, 0.3485], ["H", 0.1667, 0.1667, 0.3485], ["H", 0.3333, 0.5, 0.3485], ["H", 0.5, 0.8333, 0.3485], ["H", 0.6667, 0.6667, 0.3485], ["H", 0.6667, 0.1667, 0.3485], ["H", 0.8333, 0.5, 0.3485], ["H", 0.0, 0.8333, 0.3485], ["H", 1.0, 0.3333, 0.3485], ["Ga", 0.9985, 0.5023, 0.0003], ["Ga", 0.1686, 0.8372, 0.9989], ["Ga", 0.0026, 0.0034, 0.0004], ["Ga", 0.1688, 0.3338, 0.0036], ["Ga", 0.3313, 0.6642, 0.9975], ["Ga", 0.3337, 0.17, 0.0017], ["Ga", 0.5034, 0.5046, 0.0007], ["Ga", 0.6714, 0.841, 0.9979], ["Ga", 0.5, 0.9969, 0.9987], ["Ga", 0.6653, 0.3335, 0.0012], ["Ga", 0.8385, 0.6722, 0.999], ["Ga", 0.8378, 0.1711, 0.9993], ["N", 0.1675, 0.6699, 0.0128], ["N", 0.336, 0.0025, 0.0133], ["N", 0.1666, 0.1656, 0.0154], ["N", 0.3363, 0.5031, 0.0146], ["N", 0.5002, 0.8316, 0.0129], ["N", 0.5005, 0.3369, 0.015], ["N", 0.6711, 0.673, 0.0122], ["N", 0.8362, 0.0039, 0.0137], ["N", 0.6676, 0.1651, 0.0131], ["N", 0.8318, 0.5032, 0.0141], ["N", 0.0023, 0.8364, 0.014], ["N", 0.0018, 0.3367, 0.0145], ["Ga", 0.1674, 0.6675, 0.0557], ["Ga", 0.3338, 0.9998, 0.0561], ["Ga", 0.1663, 0.1657, 0.0574], ["Ga", 0.3344, 0.5015, 0.0567], ["Ga", 0.5001, 0.8328, 0.0555], ["Ga", 0.5002, 0.334, 0.057], ["Ga", 0.6678, 0.6682, 0.0557], ["Ga", 0.8335, 0.0003, 0.0562], ["Ga", 0.6667, 0.1657, 0.056], ["Ga", 0.8333, 0.5009, 0.0564], ["Ga", 0.0004, 0.8336, 0.0563], ["Ga", 0.9995, 0.3335, 0.0568], ["N", 0.0, 0.5, 0.0705], ["N", 0.1667, 0.8333, 0.0705], ["N", 0.0, 0.0, 0.0705], ["N", 0.1667, 0.3333, 0.0705], ["N", 0.3333, 0.6667, 0.0705], ["N", 0.3333, 0.1667, 0.0705], ["N", 0.5, 0.5, 0.0705], ["N", 0.6667, 0.8333, 0.0705], ["N", 0.5, 0.0, 0.0705], ["N", 0.6667, 0.3333, 0.0705], ["N", 0.8333, 0.6667, 0.0705], ["N", 0.8333, 0.1667, 0.0705], ["Ga", 0.0, 0.5, 0.1131], ["Ga", 0.1667, 0.8333, 0.1131], ["Ga", 0.0, 0.0, 0.1131], ["Ga", 0.1667, 0.3333, 0.1131], ["Ga", 0.3333, 0.6667, 0.1131], ["Ga", 0.3333, 0.1667, 0.1131], ["Ga", 0.5, 0.5, 0.1131], ["Ga", 0.6667, 0.8333, 0.1131], ["Ga", 0.5, 0.0, 0.1131], ["Ga", 0.6667, 0.3333, 0.1131], ["Ga", 0.8333, 0.6667, 0.1131], ["Ga", 0.8333, 0.1667, 0.1131], ["N", 0.1667, 0.6667, 0.127], ["N", 0.3333, 1.0, 0.127], ["N", 0.1667, 0.1667, 0.127], ["N", 0.3333, 0.5, 0.127], ["N", 0.5, 0.8333, 0.127], ["N", 0.5, 0.3333, 0.127], ["N", 0.6667, 0.6667, 0.127], ["N", 0.8333, 1.0, 0.127], ["N", 0.6667, 0.1667, 0.127], ["N", 0.8333, 0.5, 0.127], ["N", 0.0, 0.8333, 0.127], ["N", 1.0, 0.3333, 0.127], ["Ga", 0.1667, 0.6667, 0.1696], ["Ga", 0.3333, 1.0, 0.1696], ["Ga", 0.1667, 0.1667, 0.1696], ["Ga", 0.3333, 0.5, 0.1696], ["Ga", 0.5, 0.8333, 0.1696], ["Ga", 0.5, 0.3333, 0.1696], ["Ga", 0.6667, 0.6667, 0.1696], ["Ga", 0.8333, 1.0, 0.1696], ["Ga", 0.6667, 0.1667, 0.1696], ["Ga", 0.8333, 0.5, 0.1696], ["Ga", 0.0, 0.8333, 0.1696], ["Ga", 1.0, 0.3333, 0.1696], ["N", 0.0, 0.5, 0.1835], ["N", 0.1667, 0.8333, 0.1835], ["N", 0.0, 0.0, 0.1835], ["N", 0.1667, 0.3333, 0.1835], ["N", 0.3333, 0.6667, 0.1835], ["N", 0.3333, 0.1667, 0.1835], ["N", 0.5, 0.5, 0.1835], ["N", 0.6667, 0.8333, 0.1835], ["N", 0.5, 0.0, 0.1835], ["N", 0.6667, 0.3333, 0.1835], ["N", 0.8333, 0.6667, 0.1835], ["N", 0.8333, 0.1667, 0.1835], ["Ga", 0.0, 0.5, 0.2262], ["Ga", 0.1667, 0.8333, 0.2262], ["Ga", 0.0, 0.0, 0.2262], ["Ga", 0.1667, 0.3333, 0.2262], ["Ga", 0.3333, 0.6667, 0.2262], ["Ga", 0.3333, 0.1667, 0.2262], ["Ga", 0.5, 0.5, 0.2262], ["Ga", 0.6667, 0.8333, 0.2262], ["Ga", 0.5, 0.0, 0.2262], ["Ga", 0.6667, 0.3333, 0.2262], ["Ga", 0.8333, 0.6667, 0.2262], ["Ga", 0.8333, 0.1667, 0.2262], ["N", 0.1667, 0.6667, 0.2401], ["N", 0.3333, 1.0, 0.2401], ["N", 0.1667, 0.1667, 0.2401], ["N", 0.3333, 0.5, 0.2401], ["N", 0.5, 0.8333, 0.2401], ["N", 0.5, 0.3333, 0.2401], ["N", 0.6667, 0.6667, 0.2401], ["N", 0.8333, 1.0, 0.2401], ["N", 0.6667, 0.1667, 0.2401], ["N", 0.8333, 0.5, 0.2401], ["N", 0.0, 0.8333, 0.2401], ["N", 1.0, 0.3333, 0.2401], ["H", 0.3333, 1.0, 0.2623], ["H", 0.1667, 0.1667, 0.2623], ["H", 0.3333, 0.5, 0.2623], ["H", 0.5, 0.8333, 0.2623], ["H", 0.6667, 0.6667, 0.2623], ["H", 0.6667, 0.1667, 0.2623], ["H", 0.8333, 0.5, 0.2623], ["H", 0.0, 0.8333, 0.2623], ["H", 1.0, 0.3333, 0.2623], ["O", 0.334, 0.6406, 0.6536], ["Ta", 0.9811, 0.5984, 0.8723], ["O", 0.6323, 0.8032, 0.6501], ["Ta", 0.7993, 0.5036, 0.6745], ["O", 0.8411, 0.3145, 0.7864], ["Ho", 0.9639, 0.3098, 0.6858], ["O", 0.8633, 0.6874, 0.9579], ["O", 0.1067, 0.0383, 0.7579], ["O", 0.984, 0.1807, 0.908], ["O", 0.7897, 0.0471, 0.8409], ["O", 0.5156, 0.5083, 0.6464], ["O", 0.0428, 0.1759, 0.7123], ["Ta", 0.3592, 0.0117, 0.6712], ["O", 0.4435, 0.0669, 0.8867], ["O", 0.3431, 0.1555, 0.6493], ["O", 0.0486, 0.7782, 0.8492], ["Ta", 0.3418, 0.7034, 0.8455], ["Ta", 0.4619, 0.5956, 0.6735], ["O", 0.4047, 0.2865, 0.9089], ["O", 0.8649, 0.8922, 0.7097], ["O", 0.5483, 0.6614, 0.7668], ["O", 0.7787, 0.0717, 0.7326], ["O", 0.1461, 0.5957, 0.8576], ["O", 0.8053, 0.1368, 0.6561], ["O", 0.9059, 0.0944, 0.782], ["Ta", 0.9589, 0.1054, 0.8242], ["O", 0.1825, 0.3241, 0.9636], ["O", 0.4327, 0.7689, 0.8825], ["Ho", 0.2127, 0.294, 0.8716], ["O", 0.965, 0.6593, 0.6982], ["O", 0.9505, 0.5949, 0.7918], ["O", 0.18, 0.8419, 0.6514], ["O", 0.8467, 0.6682, 0.6491], ["O", 0.9729, 0.4819, 0.961], ["O", 0.4963, 0.5004, 0.9592], ["Ho", 0.7174, 0.4394, 0.802], ["O", 0.483, 0.9812, 0.9582], ["O", 0.3288, 0.6539, 0.958], ["O", 0.1196, 0.9341, 0.9013], ["Ta", 0.9465, 0.029, 0.7404], ["O", 0.6625, 0.5193, 0.6972], ["Ho", 0.9191, 0.8632, 0.8704], ["Ta", 0.0098, 0.8564, 0.9362], ["O", 0.9708, 0.4765, 0.9025], ["O", 0.2376, 0.023, 0.8046], ["O", 0.9784, 0.4923, 0.6541], ["O", 0.0753, 0.0793, 0.8534], ["Ta", 0.5763, 0.6057, 0.8529], ["O", 0.6145, 0.4713, 0.8677], ["Ho", 0.586, 0.3208, 0.7259], ["Ta", 0.3011, 0.1953, 0.7839], ["Ho", 0.9906, 0.8556, 0.6766], ["O", 0.8693, 0.1798, 0.9591], ["O", 0.2129, 0.2981, 0.7887], ["Ta", 0.537, 0.271, 0.8724], ["O", 0.3719, 0.5013, 0.8506], ["O", 0.8449, 0.8338, 0.7631], ["O", 0.2549, 0.5949, 0.8075], ["Ho", 0.9596, 0.5606, 0.7418], ["O", 0.8644, 0.4792, 0.8442], ["O", 0.6596, 0.3054, 0.9046], ["O", 0.1319, 0.3268, 0.6532], ["O", 0.6814, 0.0083, 0.9075], ["Ho", 0.3971, 0.5167, 0.7959], ["O", 0.3583, 0.4384, 0.6958], ["O", 0.686, 0.3634, 0.6485], ["O", 0.3313, 0.8605, 0.6997], ["O", 0.8676, 0.893, 0.9146], ["O", 0.2602, 0.4191, 0.9116], ["Ho", 0.0248, 0.8262, 0.7909], ["O", 0.9035, 0.901, 0.8197], ["Ho", 0.4887, 0.1559, 0.9356], ["O", 0.8001, 0.3743, 0.7046], ["O", 0.4835, 0.1312, 0.6988], ["Ho", 0.5908, 0.0078, 0.8636], ["Ho", 0.6903, 0.6777, 0.7328], ["O", 0.4934, 0.9832, 0.6498], ["Ho", 0.8114, 0.4852, 0.9344], ["O", 0.6487, 0.3253, 0.9618], ["Ho", 0.212, 0.2168, 0.6793], ["Ho", 0.4885, 0.8132, 0.9331], ["Ta", 0.3444, 0.3562, 0.9408], ["Ho", 0.6481, 0.952, 0.6807], ["O", 0.368, 0.8795, 0.8385], ["O", 0.5622, 0.7328, 0.7027], ["O", 0.0851, 0.4984, 0.7138], ["Ta", 0.7294, 0.1337, 0.7682], ["O", 0.4737, 0.3447, 0.7966], ["O", 0.3559, 0.2195, 0.8545], ["O", 0.1522, 0.8605, 0.959], ["O", 0.367, 0.2019, 0.7459], ["O", 0.6899, 0.7626, 0.8728], ["O", 0.6845, 0.878, 0.9579], ["Ho", 0.6961, 0.8318, 0.7965], ["Ho", 0.2867, 0.97, 0.7359], ["O", 0.5171, 0.733, 0.8275], ["O", 0.0562, 0.2964, 0.8366], ["Ho", 0.2499, 0.9886, 0.8571], ["O", 0.9043, 0.6753, 0.9001], ["O", 0.1994, 0.0108, 0.6967], ["Ta", 0.8374, 0.0366, 0.9303], ["O", 0.0343, 0.0314, 0.6507], ["O", 0.6146, 0.2182, 0.8425], ["O", 0.5909, 0.1659, 0.7551], ["O", 0.1142, 0.7842, 0.7515], ["O", 0.6637, 0.6118, 0.8173], ["Ho", 0.031, 0.4656, 0.8147], ["O", 0.6211, 0.9816, 0.7904], ["Ho", 0.058, 0.38, 0.9339], ["O", 0.7261, 0.5004, 0.7548], ["O", 0.9955, 0.9962, 0.9594], ["O", 0.3378, 0.1947, 0.9614], ["Ho", 0.168, 0.6589, 0.6813]]}, "structure_after_r2scan": {"lattice_angstrom": [[9.567, 5.524, 0.0], [-9.567, 5.524, 0.0], [0.0, 0.0, 45.936]], "sites_fractional": [["Ga", 0.9932, 0.4963, 0.6129], ["Ga", 0.1669, 0.8354, 0.611], ["Ga", 0.0019, 0.0067, 0.6114], ["Ga", 0.1593, 0.3337, 0.6127], ["Ga", 0.3338, 0.6642, 0.6117], ["Ga", 0.3337, 0.1666, 0.6098], ["Ga", 0.5009, 0.4987, 0.6078], ["Ga", 0.6645, 0.8288, 0.6109], ["Ga", 0.4997, 0.9984, 0.6106], ["Ga", 0.6663, 0.3335, 0.6098], ["Ga", 0.832, 0.6666, 0.6094], ["Ga", 0.8284, 0.1613, 0.6155], ["N", 0.1648, 0.6641, 0.5991], ["N", 0.3333, 0.9991, 0.5965], ["N", 0.1688, 0.1722, 0.5971], ["N", 0.3295, 0.4977, 0.5972], ["N", 0.4972, 0.8307, 0.5972], ["N", 0.4997, 0.3311, 0.596], ["N", 0.6673, 0.6666, 0.5955], ["N", 0.8308, 0.9994, 0.598], ["N", 0.6667, 0.1652, 0.598], ["N", 0.8339, 0.5009, 0.5962], ["N", 0.001, 0.8366, 0.5974], ["N", 0.9916, 0.3299, 0.5984], ["Ga", 0.1661, 0.6659, 0.5552], ["Ga", 0.3335, 0.9999, 0.5542], ["Ga", 0.1669, 0.1679, 0.5546], ["Ga", 0.3317, 0.4992, 0.5545], ["Ga", 0.4995, 0.8328, 0.5545], ["Ga", 0.5001, 0.3327, 0.5538], ["Ga", 0.6674, 0.6674, 0.5536], ["Ga", 0.8331, 0.0007, 0.5552], ["Ga", 0.6677, 0.1664, 0.555], ["Ga", 0.8341, 0.5003, 0.5542], ["Ga", 0.0003, 0.8344, 0.5546], ["Ga", 0.9981, 0.3323, 0.5555], ["N", 0.0, 0.5, 0.5403], ["N", 0.1667, 0.8333, 0.5403], ["N", 0.0, 0.0, 0.5403], ["N", 0.1667, 0.3333, 0.5403], ["N", 0.3333, 0.6667, 0.5403], ["N", 0.3333, 0.1667, 0.5403], ["N", 0.5, 0.5, 0.5403], ["N", 0.6667, 0.8333, 0.5403], ["N", 0.5, 0.0, 0.5403], ["N", 0.6667, 0.3333, 0.5403], ["N", 0.8333, 0.6667, 0.5403], ["N", 0.8333, 0.1667, 0.5403], ["Ga", 0.0, 0.5, 0.4977], ["Ga", 0.1667, 0.8333, 0.4977], ["Ga", 0.0, 0.0, 0.4977], ["Ga", 0.1667, 0.3333, 0.4977], ["Ga", 0.3333, 0.6667, 0.4977], ["Ga", 0.3333, 0.1667, 0.4977], ["Ga", 0.5, 0.5, 0.4977], ["Ga", 0.6667, 0.8333, 0.4977], ["Ga", 0.5, 0.0, 0.4977], ["Ga", 0.6667, 0.3333, 0.4977], ["Ga", 0.8333, 0.6667, 0.4977], ["Ga", 0.8333, 0.1667, 0.4977], ["N", 0.1667, 0.6667, 0.4838], ["N", 0.3333, 1.0, 0.4838], ["N", 0.1667, 0.1667, 0.4838], ["N", 0.3333, 0.5, 0.4838], ["N", 0.5, 0.8333, 0.4838], ["N", 0.5, 0.3333, 0.4838], ["N", 0.6667, 0.6667, 0.4838], ["N", 0.8333, 1.0, 0.4838], ["N", 0.6667, 0.1667, 0.4838], ["N", 0.8333, 0.5, 0.4838], ["N", 0.0, 0.8333, 0.4838], ["N", 1.0, 0.3333, 0.4838], ["Ga", 0.1667, 0.6667, 0.4412], ["Ga", 0.3333, 1.0, 0.4412], ["Ga", 0.1667, 0.1667, 0.4412], ["Ga", 0.3333, 0.5, 0.4412], ["Ga", 0.5, 0.8333, 0.4412], ["Ga", 0.5, 0.3333, 0.4412], ["Ga", 0.6667, 0.6667, 0.4412], ["Ga", 0.8333, 1.0, 0.4412], ["Ga", 0.6667, 0.1667, 0.4412], ["Ga", 0.8333, 0.5, 0.4412], ["Ga", 0.0, 0.8333, 0.4412], ["Ga", 1.0, 0.3333, 0.4412], ["N", 0.0, 0.5, 0.4272], ["N", 0.1667, 0.8333, 0.4272], ["N", 0.0, 0.0, 0.4272], ["N", 0.1667, 0.3333, 0.4272], ["N", 0.3333, 0.6667, 0.4272], ["N", 0.3333, 0.1667, 0.4272], ["N", 0.5, 0.5, 0.4272], ["N", 0.6667, 0.8333, 0.4272], ["N", 0.5, 0.0, 0.4272], ["N", 0.6667, 0.3333, 0.4272], ["N", 0.8333, 0.6667, 0.4272], ["N", 0.8333, 0.1667, 0.4272], ["Ga", 0.0, 0.5, 0.3846], ["Ga", 0.1667, 0.8333, 0.3846], ["Ga", 0.0, 0.0, 0.3846], ["Ga", 0.1667, 0.3333, 0.3846], ["Ga", 0.3333, 0.6667, 0.3846], ["Ga", 0.3333, 0.1667, 0.3846], ["Ga", 0.5, 0.5, 0.3846], ["Ga", 0.6667, 0.8333, 0.3846], ["Ga", 0.5, 0.0, 0.3846], ["Ga", 0.6667, 0.3333, 0.3846], ["Ga", 0.8333, 0.6667, 0.3846], ["Ga", 0.8333, 0.1667, 0.3846], ["N", 0.1667, 0.6667, 0.3707], ["N", 0.3333, 1.0, 0.3707], ["N", 0.1667, 0.1667, 0.3707], ["N", 0.3333, 0.5, 0.3707], ["N", 0.5, 0.8333, 0.3707], ["N", 0.5, 0.3333, 0.3707], ["N", 0.6667, 0.6667, 0.3707], ["N", 0.8333, 1.0, 0.3707], ["N", 0.6667, 0.1667, 0.3707], ["N", 0.8333, 0.5, 0.3707], ["N", 0.0, 0.8333, 0.3707], ["N", 1.0, 0.3333, 0.3707], ["H", 0.3333, 1.0, 0.3485], ["H", 0.1667, 0.1667, 0.3485], ["H", 0.3333, 0.5, 0.3485], ["H", 0.5, 0.8333, 0.3485], ["H", 0.6667, 0.6667, 0.3485], ["H", 0.6667, 0.1667, 0.3485], ["H", 0.8333, 0.5, 0.3485], ["H", 0.0, 0.8333, 0.3485], ["H", 1.0, 0.3333, 0.3485], ["Ga", 0.9994, 0.5002, 0.0001], ["Ga", 0.1678, 0.8357, 0.9988], ["Ga", 0.001, 0.0004, 0.0001], ["Ga", 0.17, 0.3332, 0.0031], ["Ga", 0.3322, 0.6644, 0.9977], ["Ga", 0.3339, 0.1688, 0.0009], ["Ga", 0.5026, 0.5028, 1.0], ["Ga", 0.6703, 0.8391, 0.9983], ["Ga", 0.5002, 0.9964, 0.9985], ["Ga", 0.6656, 0.3322, 0.0008], ["Ga", 0.8383, 0.6703, 0.9989], ["Ga", 0.8386, 0.1695, 0.9998], ["N", 0.1674, 0.6689, 0.0128], ["N", 0.3357, 0.0017, 0.013], ["N", 0.1667, 0.164, 0.0147], ["N", 0.3369, 0.5021, 0.0143], ["N", 0.5006, 0.8318, 0.0131], ["N", 0.5002, 0.3357, 0.0144], ["N", 0.6703, 0.6706, 0.012], ["N", 0.8359, 0.0018, 0.0139], ["N", 0.6682, 0.1645, 0.0131], ["N", 0.8324, 0.5016, 0.0138], ["N", 0.0017, 0.8348, 0.014], ["N", 0.0033, 0.3353, 0.0146], ["Ga", 0.1672, 0.6673, 0.0557], ["Ga", 0.3337, 0.9999, 0.056], ["Ga", 0.1664, 0.1656, 0.057], ["Ga", 0.3345, 0.5014, 0.0566], ["Ga", 0.5, 0.833, 0.0556], ["Ga", 0.5, 0.3339, 0.0566], ["Ga", 0.6675, 0.6677, 0.0556], ["Ga", 0.8334, 0.0001, 0.0562], ["Ga", 0.6667, 0.1657, 0.056], ["Ga", 0.8333, 0.5007, 0.0563], ["Ga", 0.0003, 0.8334, 0.0563], ["Ga", 0.9999, 0.3335, 0.0568], ["N", 0.0, 0.5, 0.0705], ["N", 0.1667, 0.8333, 0.0705], ["N", 0.0, 0.0, 0.0705], ["N", 0.1667, 0.3333, 0.0705], ["N", 0.3333, 0.6667, 0.0705], ["N", 0.3333, 0.1667, 0.0705], ["N", 0.5, 0.5, 0.0705], ["N", 0.6667, 0.8333, 0.0705], ["N", 0.5, 0.0, 0.0705], ["N", 0.6667, 0.3333, 0.0705], ["N", 0.8333, 0.6667, 0.0705], ["N", 0.8333, 0.1667, 0.0705], ["Ga", 0.0, 0.5, 0.1131], ["Ga", 0.1667, 0.8333, 0.1131], ["Ga", 0.0, 0.0, 0.1131], ["Ga", 0.1667, 0.3333, 0.1131], ["Ga", 0.3333, 0.6667, 0.1131], ["Ga", 0.3333, 0.1667, 0.1131], ["Ga", 0.5, 0.5, 0.1131], ["Ga", 0.6667, 0.8333, 0.1131], ["Ga", 0.5, 0.0, 0.1131], ["Ga", 0.6667, 0.3333, 0.1131], ["Ga", 0.8333, 0.6667, 0.1131], ["Ga", 0.8333, 0.1667, 0.1131], ["N", 0.1667, 0.6667, 0.127], ["N", 0.3333, 1.0, 0.127], ["N", 0.1667, 0.1667, 0.127], ["N", 0.3333, 0.5, 0.127], ["N", 0.5, 0.8333, 0.127], ["N", 0.5, 0.3333, 0.127], ["N", 0.6667, 0.6667, 0.127], ["N", 0.8333, 1.0, 0.127], ["N", 0.6667, 0.1667, 0.127], ["N", 0.8333, 0.5, 0.127], ["N", 0.0, 0.8333, 0.127], ["N", 1.0, 0.3333, 0.127], ["Ga", 0.1667, 0.6667, 0.1696], ["Ga", 0.3333, 1.0, 0.1696], ["Ga", 0.1667, 0.1667, 0.1696], ["Ga", 0.3333, 0.5, 0.1696], ["Ga", 0.5, 0.8333, 0.1696], ["Ga", 0.5, 0.3333, 0.1696], ["Ga", 0.6667, 0.6667, 0.1696], ["Ga", 0.8333, 1.0, 0.1696], ["Ga", 0.6667, 0.1667, 0.1696], ["Ga", 0.8333, 0.5, 0.1696], ["Ga", 0.0, 0.8333, 0.1696], ["Ga", 1.0, 0.3333, 0.1696], ["N", 0.0, 0.5, 0.1835], ["N", 0.1667, 0.8333, 0.1835], ["N", 0.0, 0.0, 0.1835], ["N", 0.1667, 0.3333, 0.1835], ["N", 0.3333, 0.6667, 0.1835], ["N", 0.3333, 0.1667, 0.1835], ["N", 0.5, 0.5, 0.1835], ["N", 0.6667, 0.8333, 0.1835], ["N", 0.5, 0.0, 0.1835], ["N", 0.6667, 0.3333, 0.1835], ["N", 0.8333, 0.6667, 0.1835], ["N", 0.8333, 0.1667, 0.1835], ["Ga", 0.0, 0.5, 0.2262], ["Ga", 0.1667, 0.8333, 0.2262], ["Ga", 0.0, 0.0, 0.2262], ["Ga", 0.1667, 0.3333, 0.2262], ["Ga", 0.3333, 0.6667, 0.2262], ["Ga", 0.3333, 0.1667, 0.2262], ["Ga", 0.5, 0.5, 0.2262], ["Ga", 0.6667, 0.8333, 0.2262], ["Ga", 0.5, 0.0, 0.2262], ["Ga", 0.6667, 0.3333, 0.2262], ["Ga", 0.8333, 0.6667, 0.2262], ["Ga", 0.8333, 0.1667, 0.2262], ["N", 0.1667, 0.6667, 0.2401], ["N", 0.3333, 1.0, 0.2401], ["N", 0.1667, 0.1667, 0.2401], ["N", 0.3333, 0.5, 0.2401], ["N", 0.5, 0.8333, 0.2401], ["N", 0.5, 0.3333, 0.2401], ["N", 0.6667, 0.6667, 0.2401], ["N", 0.8333, 1.0, 0.2401], ["N", 0.6667, 0.1667, 0.2401], ["N", 0.8333, 0.5, 0.2401], ["N", 0.0, 0.8333, 0.2401], ["N", 1.0, 0.3333, 0.2401], ["H", 0.3333, 1.0, 0.2623], ["H", 0.1667, 0.1667, 0.2623], ["H", 0.3333, 0.5, 0.2623], ["H", 0.5, 0.8333, 0.2623], ["H", 0.6667, 0.6667, 0.2623], ["H", 0.6667, 0.1667, 0.2623], ["H", 0.8333, 0.5, 0.2623], ["H", 0.0, 0.8333, 0.2623], ["H", 1.0, 0.3333, 0.2623], ["O", 0.3347, 0.6464, 0.6541], ["Ta", 0.9937, 0.6028, 0.8741], ["O", 0.6402, 0.8028, 0.6503], ["Ta", 0.7968, 0.5028, 0.6752], ["O", 0.8909, 0.2905, 0.7977], ["Ho", 0.9687, 0.32, 0.6851], ["O", 0.863, 0.6804, 0.958], ["O", 0.1173, 0.0513, 0.7527], ["O", 0.9815, 0.1729, 0.9092], ["O", 0.8124, 0.0521, 0.8432], ["O", 0.5122, 0.5073, 0.6473], ["O", 0.0337, 0.1783, 0.7102], ["Ta", 0.3597, 0.0161, 0.6742], ["O", 0.4516, 0.0642, 0.887], ["O", 0.3375, 0.155, 0.6503], ["O", 0.052, 0.7791, 0.849], ["Ta", 0.362, 0.7025, 0.8465], ["Ta", 0.4605, 0.5979, 0.674], ["O", 0.4001, 0.2784, 0.9053], ["O", 0.8586, 0.895, 0.7072], ["O", 0.564, 0.6605, 0.7681], ["O", 0.7822, 0.0789, 0.735], ["O", 0.1677, 0.6147, 0.8605], ["O", 0.8141, 0.1414, 0.6562], ["O", 0.9209, 0.0914, 0.7813], ["Ta", 0.9817, 0.1246, 0.8247], ["O", 0.1886, 0.3245, 0.963], ["O", 0.4533, 0.7678, 0.883], ["Ho", 0.2454, 0.3033, 0.8699], ["O", 0.9638, 0.6628, 0.6986], ["O", 0.9652, 0.5832, 0.7919], ["O", 0.1787, 0.8472, 0.6519], ["O", 0.8441, 0.6665, 0.6497], ["O", 0.9756, 0.4745, 0.961], ["O", 0.4941, 0.4938, 0.9583], ["Ho", 0.7375, 0.4455, 0.8002], ["O", 0.4854, 0.9831, 0.958], ["O", 0.335, 0.6571, 0.9585], ["O", 0.1252, 0.9309, 0.9008], ["Ta", 0.9533, 0.0325, 0.7402], ["O", 0.6587, 0.5083, 0.6992], ["Ho", 0.9324, 0.8757, 0.8693], ["Ta", 0.0088, 0.8485, 0.9352], ["O", 0.9757, 0.4735, 0.903], ["O", 0.2352, 0.0004, 0.8081], ["O", 0.9794, 0.4962, 0.6544], ["O", 0.0941, 0.0898, 0.8538], ["Ta", 0.6045, 0.6053, 0.8478], ["O", 0.6184, 0.4583, 0.8645], ["Ho", 0.6066, 0.3229, 0.7298], ["Ta", 0.3436, 0.2002, 0.8], ["Ho", 0.9957, 0.8572, 0.676], ["O", 0.8735, 0.1751, 0.96], ["O", 0.2254, 0.2719, 0.7978], ["Ta", 0.5526, 0.2638, 0.8716], ["O", 0.3932, 0.5037, 0.8485], ["O", 0.8567, 0.8407, 0.7613], ["O", 0.2659, 0.5968, 0.8092], ["Ho", 0.9748, 0.5761, 0.7415], ["O", 0.8794, 0.4851, 0.8459], ["O", 0.6669, 0.3065, 0.9047], ["O", 0.1311, 0.3312, 0.6525], ["O", 0.6846, 0.006, 0.9084], ["Ho", 0.3972, 0.5167, 0.7945], ["O", 0.3492, 0.4407, 0.6954], ["O", 0.6859, 0.3629, 0.6491], ["O", 0.309, 0.8639, 0.7019], ["O", 0.8703, 0.8883, 0.9138], ["O", 0.258, 0.4117, 0.9104], ["Ho", 0.0238, 0.8116, 0.7955], ["O", 0.9256, 0.9198, 0.8192], ["Ho", 0.493, 0.1552, 0.935], ["O", 0.8045, 0.375, 0.7051], ["O", 0.4662, 0.1375, 0.7046], ["Ho", 0.6093, 0.0061, 0.8641], ["Ho", 0.6997, 0.6781, 0.7331], ["O", 0.4883, 0.9934, 0.6512], ["Ho", 0.8188, 0.483, 0.9349], ["O", 0.6513, 0.3234, 0.9612], ["Ho", 0.2063, 0.2189, 0.6782], ["Ho", 0.4915, 0.8148, 0.9334], ["Ta", 0.3449, 0.3507, 0.9393], ["Ho", 0.7119, 0.9508, 0.6834], ["O", 0.391, 0.8802, 0.8396], ["O", 0.5682, 0.7296, 0.7035], ["O", 0.093, 0.5094, 0.7135], ["Ta", 0.7611, 0.1452, 0.7728], ["O", 0.5071, 0.3883, 0.8041], ["O", 0.3736, 0.2049, 0.8467], ["O", 0.1494, 0.8541, 0.959], ["O", 0.4049, 0.19, 0.7622], ["O", 0.7034, 0.7495, 0.8716], ["O", 0.6817, 0.8721, 0.9583], ["Ho", 0.7177, 0.8394, 0.7959], ["Ho", 0.2679, 0.9868, 0.7381], ["O", 0.5355, 0.7275, 0.8255], ["O", 0.0807, 0.3091, 0.8412], ["Ho", 0.2578, 0.9749, 0.8578], ["O", 0.9153, 0.6772, 0.9019], ["O", 0.1899, 0.0193, 0.6968], ["Ta", 0.8397, 0.03, 0.9313], ["O", 0.0209, 0.0286, 0.6508], ["O", 0.636, 0.208, 0.8443], ["O", 0.6776, 0.2554, 0.7671], ["O", 0.1096, 0.791, 0.7543], ["O", 0.7322, 0.6443, 0.8169], ["Ho", 0.0467, 0.4721, 0.8193], ["O", 0.637, 0.9896, 0.7922], ["Ho", 0.0573, 0.3698, 0.933], ["O", 0.7475, 0.5214, 0.7551], ["O", 0.9901, 0.9874, 0.9593], ["O", 0.3412, 0.1915, 0.96], ["Ho", 0.1694, 0.6656, 0.6805]]}, "definitions": "The barrier for holes is the channel's valence edge less the insulator's, and that for electrons is the insulator's conduction edge less the channel's. By our own rule, the glass's valence edge passes over one filled level for every 20 anions, which in oxides usually puts it 0.2 to 0.7 eV under the highest, and with nitrogen can put it further. Its conduction edge passes over up to as many empty levels that are spread over fewer than ten atoms.", "run_times": ["r²SCAN and HSE06 on the channel's crystal in our DFT code (4 atoms): 11 s on 16 vCPUs (Intel Xeon).", "melt, quench and vibrations of the glass with PET-MAD, 6 runs (99 atoms): 1,888 to 2,299 s each on 4 vCPUs (AMD EPYC).", "r²SCAN relaxation of the glass in our DFT code, 6 runs (99 atoms): 182 to 586 s each on 16 vCPUs (Intel Xeon).", "levels of the glass in our DFT code, once with HSE06 and twice with dielectric-dependent PBE0, 6 runs (99 atoms): 315 to 493 s each on 16 vCPUs (Intel Xeon).", "melt and quench of the insulator on the channel with PET-MAD, 10 runs (281 atoms): 806 to 1,570 s each on 16 vCPUs (AMD EPYC, Intel Xeon).", "r²SCAN relaxation of the stack in our DFT code, 10 runs (371 atoms): 533 to 1,137 s each on 16 vCPUs (Intel Xeon)."]}